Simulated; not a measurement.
{"formula": "Sc2Ru2Ga", "space_group": "P4/mbm", "property": "Mössbauer parameters", "of": {"nucleus": "99Ru"}, "method": {"name": "r²SCAN", "program": "dft", "known_error": "In our tests its isomer shifts missed 11 measured ones by 0.06 mm/s on average, of a range of 1.9."}, "notes": ["The parameters are for atoms at rest. Velocities are for the γ ray of 89.4 keV. The coupling is eQVzz, for the excited level's tabulated quadrupole moment Q of +231 mb (Stone, IAEA, INDC(NDS)-0833, 2021).", "The isomer shift is against Ru metal, from the density at the nucleus by a straight line that is fitted to the measured shifts of 11 sites. Four of those are complex ions, which we calculated in salts of our own choice. We haven't compared this nucleus's calculated couplings with measured ones."], "values": {"sites": {"Ru": {"isomer_shift_mm_per_s": -0.13, "quadrupole_coupling_mm_per_s": 0.57, "Vzz_1e21_V_per_m2": 7.39, "asymmetry": 0.55, "Vzz_axis": "along c"}}}, "structure": {"cell": {"a": 6.564, "c": 3.992}, "sites": [["Sc", "4g", 0.1717, 0.6717, 0], ["Ru", "4h", 0.3579, 0.8579, 0.5], ["Ga", "2b", 0, 0, 0.5]], "relaxed_in": "r²SCAN", "starting_structure": "a calculated one from the Alexandria database"}, "ground_state": {"method": "r²SCAN", "program": "dft", "energy_above_hull_meV_per_atom": 75, "magnetic_order": "none"}, "notes_on_the_results": {"notes": ["By Löwdin's projections, Ru's d orbitals hold 7.62 electrons, and dxy + dx²−y² − (dxz + dyz)/2 − dz² is −0.17, with z along the axis of Vzz. These counts move charge from anions to cations, so they compare only between sites with like neighbours, and to about 0.03 electron. A positive imbalance makes Vzz more positive, but uneven p orbitals, which aren't counted, often outweigh it."]}, "run_times": {"this_property": ["r²SCAN single point with electric field gradients (10 atoms, 2,268 k-points): 34 s on 16 vCPUs (Intel Xeon).", "r²SCAN single point with electric field gradients (10 atoms, 1,078 k-points): 33 s on 4 vCPUs (Intel Xeon).", "r²SCAN single point (10 atoms, 504 k-points): 37 s on 4 vCPUs (Intel Xeon).", "Together these used 14 vCPU-minutes."]}}